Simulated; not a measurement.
{"film": "Ir", "face": "Ir(111)", "precursor": "IrCp(CO)2", "co_reactants": ["O2", "CH3OH"], "abbreviations": {"CpH": "cyclopentadiene, C5H6", "Cp": "cyclopentadienyl, C5H5"}, "about": "A calculated cycle of thermal atomic layer deposition (ALD), in growth on one face of the film itself, so it says nothing of nucleation on another material. Its values are calculated, and use a measurement only where they say so. The precursor and the process may never have been tried, and volatility wasn't calculated. * marks an adsorbed species, (g) a gas and (s) a solid. Formulas show which atoms are joined, and no multiple bonds.", "caveat": "In rev-vdW-DF2's tests of this slab with Cl, CO and an adatom, a finer k-mesh than the energies' moved an energy of adsorption by up to 0.02 eV (1.0%), a wider cell (where the site was the same) by 0.05 eV (2.3%), and more held layers by 0.06 eV (2.9%), where the percentages are of those energies' mean size.", "series": ["Thermal ALD on Ir(111) with O2 and then CH3OH, in which the metal's precursor changes", "Thermal ALD on Ir(111) from IrCp(CO)2, in which the co-reactant changes", "Thermal ALD from IrCp(CO)2 and O2 and then CH3OH, in which the film or its face changes"], "conditions": "IrCp(CO)2 at 10 Pa for 2 s, then O2 at 100 Pa for 10 s, then CH3OH at 100 Pa for 10 s, each followed by 5 s in vacuum.", "method": {"slab": "The slab was cut from the crystal at rev-vdW-DF2's lattice (a = 3.859 Å), and is 11.1 Å thick, with its lowest 67% of atoms held.", "dft": "Plane-wave PAW DFT in our DFT code. Each adsorbed fragment and each step was calculated alone on a slab about 11 to 14 Å wide. Learned potentials proposed poses and paths, and rev-vdW-DF2 gave the structures and the adsorbates' harmonic vibrations. r²SCAN+rVV10, optB88-vdW and RPBE are single points on those. optB88-vdW is close kin to rev-vdW-DF2, so their agreement shows little. RPBE has no dispersion, and can leave a molecule unbound on those structures, which acts as a false barrier to its landing, so its kinetics means little for bulky precursors.", "network": "The steps were listed by rule: the loss of each ligand, the scissions of small fragments, chosen transfers of H and of ligands, and the ways to volatile products. A step outside that list may be faster. A metal complex or silane that any of our cycles doses is taken only in the pose in which it lands, even where a step makes it on the face. Some have a form that is lower by 0.2 to about 2 eV, so such a step can be far too slow. A larger ligand breaks down only by the one or two routes that a rough search with the learned potential PET-MAD found easiest, and takes H in one order. That choice matters: for one Ru precursor, adding other cycles' carbon fragments cut the growth 7 to 600 times, and the precursor's own deposition thousands of times.", "rates": "Harmonic transition-state theory, on the adsorbates' own modes less a saddle's lowest, with those under 50 cm⁻¹ raised to that, and ideal gases with their full entropy. There's no tunnelling, and equivalent paths count once. Diffusion and a molecule's landing in its adsorbed state are assumed to have no barrier. An atom joins or leaves a solid, with no barrier, as a bare adatom. On a flat face a lone one usually lies well above the solid, so the last ligand may leave more easily at a real step or island. A metal atom can also do so with one of the face's O, as at a kink, and in a further run with one halogen. Either can give etching, which may or may not be real. Where DFT's layers of a compound film's own elements, or of Al or Zn, gather into islands, atoms also pass straight between those and the solids, which can speed etching as well as growth, though a step's values are a lone adatom's. Other atoms first have to leave theirs.", "simulation": "Our own mean-field rate equations, with 15 sites a nm² and nothing fitted to measurements, ran from the clean face for up to 100 cycles. Residues can go on building up for thousands, so even a growth that isn't marked as still changing may later fall, or stop. By-products never return, one with a metal, Si or B but no C or H leaves no faster than its vapour pressure in that functional allows (where it isn't also a reactant, and the calculated solids and 100 Pa of O2 can make it up; RPBE's is often many powers of ten above the others', and can give false etching), and the face keeps its structure. In a cycle, residues stay on top and block the face, and a solid that their chemical potentials favour is only noted. The precursor was also run by itself, on the steps that all its cycles on this face share, and once more with its metal's carbides, nitrides, oxides and phosphides free to grow and one atomic layer of the film within reach. Any carbon of its own can also become graphite, with no barrier, in a third such run, and in no other. In those three its own O, and its N except on a nitride, are crowded as its other fragments are. No other solid has a surface of its own, so the model can miss the growth of an oxide that ends a real window. The cycles ended sooner only where they repeated exactly, or were very slow to integrate. Any others are marked as still changing if their deposit varied by over 5% plus 0.005 atoms a nm² in the last 30, unless they swing. A swing's mean can depend on the time steps. Bare foreign adatoms that are under 1e-20 a site name no solid, unless the face also holds islands of them, or bare carbon chains.", "crowding": "A fragment's binding weakens as in DFT's layers of it, or of one with the same two or more atoms other than H, and steeply beyond the densest, which a small cell can make too sharp for a large ligand. Any other, and NH3, is raised by the layer's spreading pressure times its van der Waals footprint, and if it's volatile by at most its binding. Any attraction in DFT's layers is left out, unless single atoms gather into islands. A gas with a calculated vapour pressure counts as volatile above 1e-4 Pa, a sharp switch that can itself start or stop the growth. Only this cycle's own layers lend their curves, so another cycle on this face may crowd the same fragment differently. A molecule that may lie on top of the layer takes almost no room, so one that evaporates slowly can pile up past a layer. A metal complex's saddle is raised as its reactants are, and any other by the mean of its two sides. There are no hydrogen bonds between unlike species, so NH3 and H2O are hindered too much. In 5678 of our rev-vdW-DF2 calculations of a fragment or a saddle in a layer of another, made after this rule was chosen, the mean rise was 0.52 eV, and 0.80 eV by this rule, whose mean error was 0.50 eV (77% of the rises' mean size). 40% of those layers were of O, CO, Cl or F, and 75% on pure metals. A full layer can jam, since a step's products need their whole size in it, which can give a false lack of growth. Growth can be very sensitive to those sizes: making one residue 7% smaller cut one cycle's a hundredfold, and giving fragments that differ only in H their own sizes, in place of one, moved some onsets by over 200 K, in several functionals alike. The model also assumes that H crowds only H, that bare metal atoms crowd only each other, that a co-reactant's own O, N, halogen, Si, B, Al or Zn species crowd only each other (but for O beside a halide or oxide precursor), and that all the rest crowd each other. In DFT's layers those groups do crowd each other. The assumption stands in for a real layer's defects and for reactions on top of it, so the groups' amounts can add up to more than a real face holds. One further run has a single group. Where a layer was calculated in two cells, and its lone fragment binds more strongly in the wider one than in the narrower, that gain is left out, as is any smaller repulsion."}, "checks_against_measurements": ["This model missed our pass mark against published processes (70% of each outcome right, and temperatures within 50 K, better than guessing their median and 75% in order). So did an earlier version, whose cases guided its changes. It ran at its own doses, on flat faces, and is fitted to no case, but wasn't built blind to any. Growth counted, self-limited or not, at any temperature that the paper tried, unless one foreign solid stayed favoured. The figures are rev-vdW-DF2's. Its new cases are too few for a pass. Of 6 processes that grew the metal, it grew it in 3, but all of those are just old cases with one more dose. In 6 that grew an oxide or a nitride, it grew no metal, but nothing else either. For 7 precursors, its temperatures of decomposition were a mean 219 K from the published ones (42% of the absolute temperature; +162 K with its sign), or 120 K (23%; +40 K) if their carbon can become graphite, against 85 K for guessing their median. Many of the published ones are only upper bounds, and one is disputed. On the old cases, which are no test of the changes, it grew the metal in 19 of the 24 that did (RPBE in 4, and rev-vdW-DF2 in 2 if every adsorbate crowds every other), and wrongly in 3 of the 11 that didn't. It was off by 78 K (16%; +58 K) in 18 lowest reported temperatures of growth, against 47 K for guessing, and by 267 K (50%; +255 K) in 8 of decomposition, or 126 K (24%; +37 K) with graphite, against 86 K. Temperatures outside 50 to 650 °C count as those ends, and without graphite 9 of the 15 precursors didn't decompose below 650 °C. Most of the processes that grew the metal burn the ligands of Ru, Rh or Ir, and none confirms the model's growth from a chloride, or of a silicide or an aluminide.", "Against the tabulated enthalpies of 26 whole reactions of 12 precursors (halides, carbonyls and RuO₄), for each molecule of precursor, the mean absolute error was 1.57 eV (47% of the mean size) in rev-vdW-DF2, 1.59 (47%) in r²SCAN+rVV10, 1.94 (57%) in optB88-vdW and 1.76 (52%) in RPBE. Every one was too far uphill in every method, so the methods' spread doesn't show this error. VASP repeated three of them in all but RPBE, and was a further 0.05 to 0.36 eV uphill (2% to 13% of the error). In rev-vdW-DF2, 93 differences between them of over 0.3 eV (5.1 on average) were 15% off, and 95% had the right sign. So rev-vdW-DF2 missed our pass mark (0.5 eV and 15%). For 3 that burn two precursors' ligands, the mean absolute error was 5.53 eV (8.9% of the mean size) in rev-vdW-DF2, 4.46 (7.1%) in r²SCAN+rVV10, 5.67 (9.1%) in optB88-vdW and 4.88 (7.8%) in RPBE. So rev-vdW-DF2 missed our pass mark (the same).", "Against 15 barriers of small molecules on Ru, Rh, Ir and NiAl, derived from measurements (three are those of functionals that match molecular beams, one of them RPBE), the mean absolute error was 0.41 eV (46% of the mean size) in rev-vdW-DF2, 0.50 (55%) in r²SCAN+rVV10, 0.35 (39%) in optB88-vdW and 0.16 (18%) in RPBE. On average rev-vdW-DF2 put the 7 from the gas 0.56 eV (77%) too low, the 5 splittings on the surface 0.29 eV (31%) too low and the 3 recombinations 0.28 eV (22%) too high. In rev-vdW-DF2, 29 differences between them of over 0.2 eV (0.87 on average) were 58% off, and 86% had the right sign. So rev-vdW-DF2 missed our pass mark (0.2 eV and 25%, with differences under 50% off and 85% right in sign). RPBE met it. Trends between faces are barely tested. No measured case had a halogen, a precursor or a large ligand, or was on Mo or a silicide.", "Against 9 binding energies of H, O and small molecules on Ru, Rh and Ir, derived from measurements, the mean absolute error was 0.33 eV (29% of the mean size) in rev-vdW-DF2, 0.49 (43%) in r²SCAN+rVV10, 0.33 (29%) in optB88-vdW and 0.29 (25%) in RPBE. In rev-vdW-DF2, all of them were too strong. RPBE's error is mostly that of NH₃ and two alkanes, which it binds too weakly or not at all. In rev-vdW-DF2, 7 differences between them of over 0.2 eV (0.61 on average) were 25% off, and 100% had the right sign. So rev-vdW-DF2 missed our pass mark (0.2 eV and 25%, with differences under 50% off and 85% right in sign). Trends between faces are barely tested. No measured case had a halogen, a precursor or a large ligand, or was on Mo or a compound."], "this_network": {"fragments": 83, "steps": {"with a saddle": 146, "with an estimated top": 2, "left out for want of a value": 1}, "layers": 12, "left_out": ["CH3CH* + O* → CH3C* + OH*"]}, "how_steps_are_given": "Each functional's list is the reaction energy and the barrier (electronic, in eV), and log10 of the rate constant per second at 200, 300 and 400 °C. All are for the bare face, and count from reactants that lie apart, so crowding changes them. A rate is the constant times each reactant's coverage, and a landing's is for one site at its dose's pressure. The bonds and the prefactor are rev-vdW-DF2's, and the prefactor goes with the electronic barrier at 300 °C. The lists of fastest steps rank only scissions, chosen transfers and desorption, and not additions or most other reverse steps, which may be faster.", "cycle": {"simulation": "rev-vdW-DF2's at 275 °C", "outcome": "self-limited growth", "its last cycle's balance for each Ir atom, to two figures, without traces but with side reactions, which an endless supply of gas can make huge": "IrCp(CO)2(g) + 31 CH3OH(g) + 5.9 O2(g) → Ir(s) + 0.2 CpH(g) + 5.9 CO2(g) + 2.7 HCHO(g) + 0.22 C2H2(g) + 28 CO(g) + 59 H2(g) + 2.4 H2O(g)", "doubt": "For its gases to leave at 275 °C, the model's crowding has to weaken their binding: C2H2's by at least 1.0 eV. On a real face they may stay, or react in another way.", "route": "One closed route along that cycle's net flows, for one unit of Ir. Others run beside it, so its net reaction needn't be the balance. On balance this route takes up no CH3OH.", "net": {"reaction": "IrCp(CO)2(g) + 5 O2(g) → Ir(s) + 5 CO2(g) + 2 CO(g) + 5/2 H2(g)", "electronic energy, and free energy at 200, 300 and 400 °C with each gas at 1 bar, in eV": {"rev-vdW-DF2": [-19.17, -21.52, -21.93, -22.35], "r²SCAN+rVV10": [-18.7, -21.05, -21.46, -21.88], "optB88-vdW": [-19.35, -21.7, -22.11, -22.53], "RPBE": [-18.77, -21.13, -21.54, -21.95]}, "agreement": "The functionals agree on the sign at 300 °C, where they differ by up to 0.65 eV, or 3% of its mean size.", "by_other_methods": {"about": "Enthalpy at 298 K, partly from measurement. The gases and the solid's free atoms are in each method, in Gaussians, with rev-vdW-DF2's vibrations. The atoms condense by their elements' measured enthalpies of sublimation (CRC Handbook, 2000), and a compound forms from its elements in rev-vdW-DF2. It has no spin–orbit coupling, whose lowering of a heavy atom would put deposition further downhill. No rate or simulation uses it. Against the tabulated enthalpies of 12 reductions of gaseous halides and oxides by H₂, the mean absolute error was 0.46 eV (20% of the mean size) in ωB97M-V, 0.55 (23%) in ωB97M(2) and 0.35 (15%) in CCSD(T). So ωB97M-V missed our pass mark (0.5 eV and 15%). On the 26 reactions by which the slabs' methods were checked, the mean absolute error was 0.72 eV (21% of the mean size) in ωB97M-V, 0.85 (25%) in ωB97M(2) and 0.32 (9.4%) in CCSD(T). On the 3 that burn ligands, the mean absolute error was 1.68 eV (2.7% of the mean size) in ωB97M-V, 1.68 (2.7%) in ωB97M(2) and 0.32 (2.1%) in CCSD(T) (on the 1 that gave a value). No scored case had Rh or Ir.", "enthalpy_at_25_°C_eV": {"CCSD(T)": -20.66, "ωB97M-V": -20.49, "ωB97M(2)": -19.87}}}, "doses": [{"dose": "IrCp(CO)2", "sum": "IrCp(CO)2(g) → Ir(s) + CCHCHCHC* + 2 CO(g) + H2(g)", "steps": [{"step": "IrCp(CO)2(g) → IrCp(CO)2*", "rev-vdW-DF2": [-3.55, 0.0, 3.7, 3.6, 3.6], "r²SCAN+rVV10": [-4.08, 0.0, 3.7, 3.6, 3.6], "optB88-vdW": [-3.45, 0.0, 3.7, 3.6, 3.6], "RPBE": [-1.36, 0.0, 3.7, 3.6, 3.6]}, {"step": "IrCp(CO)2* → IrCp(CO)* + CO*", "rev-vdW-DF2": [-0.35, 0.32, 9.5, 10.2, 10.7], "r²SCAN+rVV10": [-0.42, 0.3, 9.7, 10.4, 10.9], "optB88-vdW": [-0.41, 0.27, 10.1, 10.7, 11.1], "RPBE": [-0.88, 0.0, 13.0, 13.1, 13.1], "bonds_at_the_saddle": "Ir–C 2.41 Å", "log10_prefactor": 13.0}, {"step": "IrCp(CO)* → Ir(Cp)* + CO*", "rev-vdW-DF2": [-0.37, 0.06, 12.0, 12.1, 12.2], "r²SCAN+rVV10": [-0.42, 0.03, 12.3, 12.3, 12.4], "optB88-vdW": [-0.39, 0.05, 12.1, 12.2, 12.3], "RPBE": [-0.55, 0.04, 12.2, 12.3, 12.3], "bonds_at_the_saddle": "Ir–C 2.47 Å", "log10_prefactor": 12.6}, {"step": "Ir(Cp)* → Ir* + (Cp)*", "note": "Its top is the highest of several saddles.", "rev-vdW-DF2": [0.58, 1.16, -0.8, 1.2, 2.6], "r²SCAN+rVV10": [0.58, 1.19, -1.2, 0.9, 2.3], "optB88-vdW": [0.65, 1.24, -1.7, 0.4, 1.9], "RPBE": [1.27, 1.9, -8.7, -5.4, -3.0], "bonds_at_the_saddle": "Ir–C 2.44 Å", "log10_prefactor": 11.4}, {"step": "(Cp)* → cyclo[CCHCHCHCH]* + H*", "rev-vdW-DF2": [0.6, 1.15, 2.8, 4.7, 6.0], "r²SCAN+rVV10": [0.56, 1.15, 2.8, 4.7, 6.0], "optB88-vdW": [0.66, 1.21, 2.1, 4.1, 5.6], "RPBE": [0.68, 1.21, 2.2, 4.2, 5.6], "bonds_at_the_saddle": "C–H 1.57 Å", "log10_prefactor": 14.8}, {"step": "cyclo[CCHCHCHCH]* → CHCHCHCHC*", "rev-vdW-DF2": [-0.77, 0.88, 4.1, 5.6, 6.8], "r²SCAN+rVV10": [-0.87, 0.86, 4.3, 5.9, 7.0], "optB88-vdW": [-0.73, 0.92, 3.6, 5.3, 6.5], "RPBE": [-0.75, 0.9, 3.9, 5.5, 6.7], "bonds_at_the_saddle": "C–C 2.00 Å", "log10_prefactor": 13.4}, {"step": "CHCHCHCHC* → CCHCHCHC* + H*", "rev-vdW-DF2": [-0.17, 0.52, 9.1, 9.9, 10.5], "r²SCAN+rVV10": [-0.21, 0.49, 9.4, 10.2, 10.7], "optB88-vdW": [-0.2, 0.55, 8.8, 9.7, 10.3], "RPBE": [-0.25, 0.49, 9.4, 10.1, 10.7], "bonds_at_the_saddle": "C–H 1.32 Å", "log10_prefactor": 14.4}, {"step": "CO* → CO(g)", "times": "2", "rev-vdW-DF2": [2.18, 2.18, -6.5, -2.7, 0.0], "r²SCAN+rVV10": [2.43, 2.43, -9.2, -4.8, -1.8], "optB88-vdW": [2.13, 2.13, -6.0, -2.3, 0.4], "RPBE": [1.8, 1.8, -2.5, 0.7, 2.9], "log10_prefactor": 16.5}, {"step": "2 H* → H2*", "rev-vdW-DF2": [0.96, 1.01, 4.0, 6.0, 7.3], "r²SCAN+rVV10": [1.18, 1.19, 2.2, 4.4, 6.0], "optB88-vdW": [0.88, 0.95, 4.7, 6.5, 7.8], "RPBE": [0.77, 0.93, 4.9, 6.7, 7.9], "bonds_at_the_saddle": "H–H 0.76 Å", "log10_prefactor": 14.9}, {"step": "H2* → H2(g)", "rev-vdW-DF2": [0.05, 0.05, 11.1, 11.0, 11.0], "r²SCAN+rVV10": [0.06, 0.06, 11.0, 10.9, 10.9], "optB88-vdW": [0.06, 0.06, 11.0, 10.9, 10.9], "RPBE": [-0.02, 0.0, 11.8, 11.6, 11.5], "log10_prefactor": 11.4}, {"step": "Ir* → Ir(s)", "reaction_energy_eV": {"rev-vdW-DF2": -1.83, "r²SCAN+rVV10": -1.93, "optB88-vdW": -1.73, "RPBE": -1.72}}]}, {"dose": "O2", "sum": "CCHCHCHC* + 5 O2(g) → 5 CO2(g) + 3/2 H2(g)", "steps": [{"step": "O2(g) → O2*", "times": "5", "rev-vdW-DF2": [-1.59, 0.0, 5.2, 5.1, 5.1], "r²SCAN+rVV10": [-1.55, 0.0, 5.2, 5.1, 5.1], "optB88-vdW": [-1.61, 0.0, 5.2, 5.1, 5.1], "RPBE": [-0.87, 0.0, 5.2, 5.1, 5.1]}, {"step": "O2* → 2 O*", "times": "5", "rev-vdW-DF2": [-2.37, 0.13, 11.9, 12.1, 12.3], "r²SCAN+rVV10": [-2.57, 0.22, 10.9, 11.3, 11.6], "optB88-vdW": [-2.37, 0.1, 12.2, 12.4, 12.5], "RPBE": [-2.16, 0.13, 11.8, 12.1, 12.2], "bonds_at_the_saddle": "O–O 1.68 Å", "log10_prefactor": 13.2}, {"step": "CCHCHCHC* + O* → CCHCH(O)CHC*", "rev-vdW-DF2": [0.71, 1.25, -1.2, 1.1, 2.8], "r²SCAN+rVV10": [0.72, 1.4, -2.8, -0.2, 1.6], "optB88-vdW": [0.77, 1.26, -1.2, 1.1, 2.7], "RPBE": [0.76, 1.26, -1.3, 1.0, 2.7], "bonds_at_the_saddle": "C–O 2.01 Å", "log10_prefactor": 12.1}, {"step": "CCHCH(O)CHC* → CCHCHO* + CHC*", "rev-vdW-DF2": [0.11, 0.87, 5.2, 6.7, 7.8], "r²SCAN+rVV10": [0.01, 0.9, 4.9, 6.5, 7.6], "optB88-vdW": [0.09, 0.84, 5.5, 7.0, 8.0], "RPBE": [-0.01, 0.87, 5.2, 6.8, 7.9], "bonds_at_the_saddle": "C–C 2.26 Å", "log10_prefactor": 14.4}, {"step": "CCHCHO* → CCHCO* + H*", "rev-vdW-DF2": [-0.08, 0.65, 7.9, 8.9, 9.6], "r²SCAN+rVV10": [-0.07, 0.68, 7.5, 8.5, 9.3], "optB88-vdW": [-0.04, 0.71, 7.1, 8.3, 9.1], "RPBE": [-0.16, 0.56, 8.8, 9.6, 10.2], "bonds_at_the_saddle": "C–H 1.46 Å", "log10_prefactor": 14.5}, {"step": "CCHCO* → CHC* + CO*", "rev-vdW-DF2": [-0.43, 0.69, 6.9, 8.1, 8.9], "r²SCAN+rVV10": [-0.61, 0.68, 7.0, 8.2, 9.0], "optB88-vdW": [-0.43, 0.67, 7.1, 8.3, 9.1], "RPBE": [-0.52, 0.69, 6.9, 8.2, 9.0], "bonds_at_the_saddle": "C–C 2.06 Å", "log10_prefactor": 14.2}, {"step": "CHC* + O* → CHCO*", "times": "2", "rev-vdW-DF2": [-0.66, 1.32, -1.1, 1.3, 3.0], "r²SCAN+rVV10": [-0.48, 1.48, -2.9, -0.1, 1.8], "optB88-vdW": [-0.74, 1.29, -0.9, 1.5, 3.2], "RPBE": [-0.95, 1.3, -1.0, 1.5, 3.1], "bonds_at_the_saddle": "C–O 2.00 Å", "log10_prefactor": 12.9}, {"step": "CHCO* → CO* + CH*", "times": "2", "rev-vdW-DF2": [-1.31, 0.41, 9.4, 10.1, 10.6], "r²SCAN+rVV10": [-1.49, 0.37, 9.9, 10.5, 10.9], "optB88-vdW": [-1.3, 0.44, 9.2, 9.9, 10.4], "RPBE": [-1.37, 0.39, 9.6, 10.3, 10.8], "bonds_at_the_saddle": "C–C 1.66 Å", "log10_prefactor": 13.7}, {"step": "CH* + O* → HCO*", "times": "2", "rev-vdW-DF2": [0.29, 1.7, -4.9, -1.7, 0.5], "r²SCAN+rVV10": [0.35, 1.84, -6.3, -2.9, -0.5], "optB88-vdW": [0.21, 1.69, -4.7, -1.6, 0.6], "RPBE": [0.12, 1.67, -4.5, -1.4, 0.8], "bonds_at_the_saddle": "C–O 1.88 Å", "log10_prefactor": 13.2}, {"step": "HCO* → CO* + H*", "times": "2", "rev-vdW-DF2": [-1.07, 0.51, 8.8, 9.6, 10.2], "r²SCAN+rVV10": [-1.16, 0.61, 7.7, 8.8, 9.5], "optB88-vdW": [-1.07, 0.5, 8.9, 9.7, 10.3], "RPBE": [-1.24, 0.36, 10.4, 10.9, 11.3], "bonds_at_the_saddle": "C–H 1.18 Å", "log10_prefactor": 14.1}, {"step": "CO* + O* → CO2*", "times": "5", "rev-vdW-DF2": [0.8, 1.28, -0.9, 1.5, 3.2], "r²SCAN+rVV10": [0.99, 1.42, -2.3, 0.4, 2.2], "optB88-vdW": [0.75, 1.3, -1.0, 1.4, 3.0], "RPBE": [0.36, 1.35, -1.5, 1.0, 2.7], "bonds_at_the_saddle": "O–C 1.76 Å", "log10_prefactor": 12.8}, {"step": "CO2* → CO2(g)", "times": "5", "rev-vdW-DF2": [0.17, 0.17, 12.3, 12.5, 12.6], "r²SCAN+rVV10": [0.26, 0.26, 11.4, 11.7, 11.9], "optB88-vdW": [0.22, 0.22, 11.8, 12.0, 12.2], "RPBE": [-0.1, 0.0, 13.0, 13.1, 13.1], "log10_prefactor": 14.0}, {"step": "2 H* → H2*", "times": "3/2", "values": "as above"}, {"step": "H2* → H2(g)", "times": "3/2", "values": "as above"}]}]}, "competing_reactions": {"fastest_steps_of_each_reactant_and_ligand": {"IrCp(CO)2*": [{"step": "IrCp(CO)2* → IrCp(CO)* + CO*", "values": "as above"}, {"step": "IrCp(CO)2* → Ir(CO)2* + (Cp)*", "rev-vdW-DF2": [-0.21, 0.41, 9.0, 9.7, 10.2], "r²SCAN+rVV10": [-0.23, 0.41, 9.0, 9.7, 10.2], "optB88-vdW": [-0.23, 0.43, 8.7, 9.5, 10.0], "RPBE": [-0.46, 0.43, 8.7, 9.5, 10.0], "bonds_at_the_saddle": "Ir–C 2.40 Å", "log10_prefactor": 13.3}, {"step": "IrCp(CO)2* → Ir(cyclo[CCHCHCHCH])(CO)2* + H*", "rev-vdW-DF2": [-0.34, 0.69, 7.1, 8.2, 9.0], "r²SCAN+rVV10": [-0.44, 0.62, 7.9, 8.9, 9.5], "optB88-vdW": [-0.29, 0.8, 5.9, 7.3, 8.2], "RPBE": [-0.31, 0.69, 7.2, 8.3, 9.0], "bonds_at_the_saddle": "C–H 1.44 Å", "log10_prefactor": 14.3}, {"step": "IrCp(CO)2* → IrCp(CO)2(g)", "rev-vdW-DF2": [3.55, 3.55, -18.5, -11.9, -7.3], "r²SCAN+rVV10": [4.08, 4.08, -24.1, -16.6, -11.3], "optB88-vdW": [3.45, 3.45, -17.4, -11.0, -6.6], "RPBE": [1.36, 1.36, 4.8, 7.3, 9.1], "log10_prefactor": 19.3}], "O2*": [{"step": "O2* → 2 O*", "values": "as above"}, {"step": "O2* → O2(g)", "rev-vdW-DF2": [1.59, 1.59, 0.3, 3.2, 5.1], "r²SCAN+rVV10": [1.55, 1.55, 0.8, 3.6, 5.5], "optB88-vdW": [1.61, 1.61, 0.2, 3.0, 5.0], "RPBE": [0.87, 0.87, 8.0, 9.5, 10.5], "log10_prefactor": 17.2}], "CH3OH*": [{"step": "CH3OH* → CH3OH(g)", "rev-vdW-DF2": [0.71, 0.71, 9.6, 10.7, 11.4], "r²SCAN+rVV10": [0.9, 0.9, 7.5, 9.0, 10.0], "optB88-vdW": [0.73, 0.73, 9.4, 10.5, 11.3], "RPBE": [0.04, 0.04, 13.0, 13.1, 13.1], "log10_prefactor": 16.9}, {"step": "CH3OH* → CH2OH* + H*", "rev-vdW-DF2": [-0.22, 0.72, 6.8, 7.9, 8.7], "r²SCAN+rVV10": [-0.32, 0.75, 6.5, 7.7, 8.5], "optB88-vdW": [-0.16, 0.81, 5.9, 7.1, 8.1], "RPBE": [-0.01, 0.75, 6.5, 7.7, 8.5], "bonds_at_the_saddle": "C–H 1.53 Å", "log10_prefactor": 14.3}, {"step": "CH3OH* → CH3O* + H*", "rev-vdW-DF2": [0.16, 0.7, 6.9, 7.8, 8.5], "r²SCAN+rVV10": [0.09, 0.77, 6.2, 7.2, 8.0], "optB88-vdW": [0.17, 0.73, 6.6, 7.6, 8.3], "RPBE": [0.36, 0.81, 5.7, 6.9, 7.7], "bonds_at_the_saddle": "O–H 1.46 Å", "log10_prefactor": 14.0}], "(Cp)*": [{"step": "(Cp)* → cyclo[CCHCHCHCH]* + H*", "values": "as above"}, {"step": "(Cp)* → CHCHCHCHCH*", "rev-vdW-DF2": [0.11, 1.13, 1.6, 3.7, 5.1], "r²SCAN+rVV10": [0.09, 1.17, 1.3, 3.4, 4.8], "optB88-vdW": [0.15, 1.19, 1.0, 3.2, 4.7], "RPBE": [0.19, 1.21, 0.9, 3.0, 4.5], "bonds_at_the_saddle": "C–C 2.02 Å", "log10_prefactor": 13.6}, {"step": "(Cp)* + O* → cyclo[CCHCHCHCH]* + OH*", "rev-vdW-DF2": [0.86, 1.69, -3.2, -0.3, 1.7], "r²SCAN+rVV10": [0.85, 1.81, -4.5, -1.3, 0.9], "optB88-vdW": [0.92, 1.71, -3.4, -0.5, 1.6], "RPBE": [0.88, 1.71, -3.5, -0.5, 1.5], "bonds_at_the_saddle": "C–H 1.52 Å, H–O 1.18 Å", "log10_prefactor": 14.5}], "CO*": [{"step": "CO* → CO(g)", "values": "as above"}, {"step": "CO* → C* + O*", "rev-vdW-DF2": [1.25, 3.12, -20.5, -14.8, -10.8], "r²SCAN+rVV10": [1.18, 3.24, -21.8, -15.9, -11.8], "optB88-vdW": [1.36, 3.23, -21.7, -15.8, -11.7], "RPBE": [1.66, 3.49, -24.5, -18.1, -13.6], "bonds_at_the_saddle": "C–O 1.82 Å", "log10_prefactor": 12.6}]}, "the_precursor_alone": {"about": "One dose and purge of the precursor on the clean face at 400 °C, in rev-vdW-DF2's simulation.", "gases_given_off_less_taken_up_per_nm2": {"CO(g)": 8.4, "IrCp(CO)2(g)": -4.2, "H2(g)": 3.7, "CpH(g)": 0.31}, "left_on_each_nm2": {"CCHCHCHC*": 3.9}, "one_of_its_routes": "IrCp(CO)2(g) → Ir(s) + CCHCHCHC* + 2 CO(g) + H2(g)", "steps": [{"step": "IrCp(CO)2(g) → IrCp(CO)2*", "values": "as above"}, {"step": "IrCp(CO)2* → IrCp(CO)* + CO*", "values": "as above"}, {"step": "IrCp(CO)* → Ir(Cp)* + CO*", "values": "as above"}, {"step": "Ir(Cp)* → Ir* + (Cp)*", "values": "as above"}, {"step": "(Cp)* → cyclo[CCHCHCHCH]* + H*", "values": "as above"}, {"step": "cyclo[CCHCHCHCH]* → CHCHCHCHC*", "values": "as above"}, {"step": "CHCHCHCHC* → CCHCHCHC* + H*", "values": "as above"}, {"step": "CO* → CO(g)", "times": "2", "values": "as above"}, {"step": "2 H* → H2*", "values": "as above"}, {"step": "H2* → H2(g)", "values": "as above"}, {"step": "Ir* → Ir(s)", "values": "as above"}]}, "by_thermodynamics": {"about": "Each reactant's most favourable overall reaction by itself or with the film, whatever its rate, among the calculated solids and this network's gases, by rev-vdW-DF2's free energy at 300 °C.", "IrCp(CO)2": {"reaction": "IrCp(CO)2(g) → Ir(s) + 19/4 C(s) + CO2(g) + 5/4 CH4(g)", "electronic energy, and free energy at 200, 300 and 400 °C with each gas at 1 bar, in eV": {"rev-vdW-DF2": [-3.67, -4.13, -4.22, -4.3], "r²SCAN+rVV10": [-3.79, -4.25, -4.34, -4.42], "optB88-vdW": [-3.68, -4.13, -4.22, -4.31], "RPBE": [-2.6, -3.05, -3.14, -3.23]}, "agreement": "The functionals agree on the sign at 300 °C, where they differ by up to 1.20 eV, or 30% of its mean size."}, "O2": {"reaction": "Ir(s) + O2(g) → IrO2(s)", "electronic energy, and free energy at 200, 300 and 400 °C with each gas at 1 bar, in eV": {"rev-vdW-DF2": [-2.81, -1.81, -1.61, -1.41], "r²SCAN+rVV10": [-2.98, -1.98, -1.78, -1.58], "optB88-vdW": [-3.06, -2.06, -1.87, -1.67], "RPBE": [-1.8, -0.8, -0.61, -0.41]}, "agreement": "The functionals agree on the sign at 300 °C, where they differ by up to 1.26 eV, or 86% of its mean size."}, "CH3OH": {"reaction": "CH3OH(g) → 1/4 CO2(g) + 3/4 CH4(g) + 1/2 H2O(g)", "electronic energy, and free energy at 200, 300 and 400 °C with each gas at 1 bar, in eV": {"rev-vdW-DF2": [-0.68, -0.99, -1.04, -1.09], "r²SCAN+rVV10": [-0.7, -1.01, -1.06, -1.11], "optB88-vdW": [-0.68, -0.99, -1.04, -1.1], "RPBE": [-0.78, -1.09, -1.15, -1.2]}, "agreement": "The functionals agree on the sign at 300 °C, where they differ by up to 0.11 eV, or 10% of its mean size."}}, "decomposition_in_the_gas": {"method": "Single points in Gaussian bases in our DFT code, on PBE0-D3(BJ) structures, for the single steps that a search with the learned potential OrbMol-v2 found likeliest. Saddles have transition-state theory's rates, and bonds that break without one a ceiling, from rejoining at every collision. The rates are for 10 Pa of the vapour in 100 Pa of N2, and are forward ones alone, so less is lost where the products rejoin. Surfaces, chains and routes of several steps aren't counted, and can be far faster. Against 5 measured rates of silanes' and aluminium alkyls' eliminations at high pressure, the rates were off by a mean factor of 18.1 in ωB97M-V, 19.8 in PBE0-D3(BJ) and 86.0 in r²SCAN-D4. As free-energy barriers, in ωB97M-V, 8 differences between them of over 0.2 eV (0.68 on average) were 29% off, and 100% had the right sign. So ωB97M-V missed our pass mark (tenfold, with differences under 50% off and 85% right in sign). No transition metal's rate was checked, nor the slowing at low pressure. These rates aren't in the simulation.", "IrCp(CO)2": {"fastest_at_400_°C": "IrCp(CO)2 → IrCp(CO) + CO", "doubts": ["Some of these results are doubtful; see the notes after them."], "log10 of a ceiling on the calculated channels' forward rate per second at 200, 300 and 400 °C": {"ωB97M-V": [-11.3, -6.1, -2.4], "PBE0-D3(BJ)": [-14.3, -8.5, -4.5], "r²SCAN-D4": [-14.4, -8.6, -4.6], "ωB97M(2)": [-14.0, -8.3, -4.4], "CCSD(T)": [-12.7, -7.2, -3.4]}, "notes_on_the_results": {"doubts": ["The fastest channel, IrCp(CO)2 → IrCp(CO) + CO, needs a change of spin, so its real rate may be lower by many powers of ten."]}}, "O2": {"fastest_at_400_°C": "O2 → 2 O", "log10 of a ceiling on the calculated channels' forward rate per second at 200, 300 and 400 °C": {"ωB97M-V": [-48.3, -38.7, -32.0], "PBE0-D3(BJ)": [-49.1, -39.4, -32.5], "r²SCAN-D4": [-51.4, -41.2, -34.1], "ωB97M(2)": [-47.9, -38.4, -31.7], "CCSD(T)": [-45.8, -36.6, -30.2]}}, "CH3OH": {"fastest_at_400_°C": "CH3OH → CH3 + OH", "log10 of a ceiling on the calculated channels' forward rate per second at 200, 300 and 400 °C": {"ωB97M-V": [-27.2, -20.1, -15.0], "PBE0-D3(BJ)": [-26.3, -19.3, -14.4], "r²SCAN-D4": [-24.5, -17.9, -13.2], "ωB97M(2)": [-27.5, -20.3, -15.2], "CCSD(T)": [-26.8, -19.7, -14.8]}}}}, "simulated_growth": {"about": "Simulated every 25 °C. Growth is the metal's atoms a nm² in the last cycle, and counts from 0.15. It's unlimited, as in chemical vapour deposition, if it's over 30 or if a dose of the precursor by itself still deposits over a quarter as much after 200 to 1,900 s of it, on the shared steps, which lack any traps or routes that this cycle's add. That deposit may then still be changing, by tenfold or more. What one reactant deposits otherwise is named at about that share, and etching is a net loss of the metal. Such rates assume an endless supply of gas. Self-limited growth needn't be saturated, since the cycle may clear the residues that stop a reactant by itself. A window is where growth is self-limited, the metal's share of the deposit is within 9 at.% of the film's, the precursor doesn't go on depositing with its residues, and no foreign solid is named. One is named only if it's favoured at the end of every dose (in unlimited growth, of the precursor's), among the elements and the incomplete set of compounds, nearly all binary, that were calculated. The face also has to hold over one atom a nm² of each of its foreign elements, even if only in whole ligands, so a solid may be favoured within a window too. Of several, the one that gains most for each of its atoms is named, though another may be more stable. All four functionals put every checked deposition from a halide, a carbonyl or RuO4 too far uphill, by about half of its enthalpy's mean size, so a lack of growth, or etching, may be false even where they agree.", "doubt": "As the precursor lands, a ligand already lets go of much of its hold on the metal, so its binding includes that, and its first barriers aren't those of the whole molecule. Whether a search finds such a form is partly chance, and can make similar precursors' binding differ by over 2 eV. The precursor's carbon has no sink in the model's main runs, so any that stays shuts the face, and limits the growth by assumption. A lack of deposition by the precursor alone, or a window's upper end, is therefore no sign that it's stable. In the other limit, if its carbon can also become graphite with no barrier, which may be too easy, the precursor alone first goes on depositing at 450 °C in rev-vdW-DF2. Only bare C atoms and chains become graphite, so any other fragments can jam the face, and delay that by over 100 K. IrO2 or IrO3 leaves as fast as its vapour pressure in the model allows at 325 to 650 °C in rev-vdW-DF2; 500 to 650 °C in r²SCAN+rVV10; 350 to 650 °C in optB88-vdW. That rate is an upper bound, and the pressure can be several powers of ten off, so any etching, onset or end of growth there is unsure. Up to 400 °C the film is etched as IrO3 in only some functionals (350 to 400 °C in rev-vdW-DF2; 375 to 400 °C in optB88-vdW; 50 to 400 °C in RPBE), so that may be their error. At 50 °C that gas's vapour pressure is about 1e-21 Pa in rev-vdW-DF2, 1e-30 Pa in r²SCAN+rVV10, 1e-22 Pa in optB88-vdW and 1e2 Pa in RPBE. Whether rev-vdW-DF2 has a window rests on which adsorbates are assumed to crowd each other.", "rev-vdW-DF2": {"outcomes": {"50 to 200 °C": "no growth of Ir, with solid C favoured", "225 to 325 °C": "self-limited growth", "350 to 650 °C": "etching"}, "°C": [100, 150, 200, 250, 300, 350, 400], "Ir in a cycle": [0, 0, 0, 3.4, 2.8, -0.53, -6.9], "Ir from the precursor alone, with no sink for its carbon": [0, 0.024, 0, 0, 0, 0, 0], "Ir from the precursor alone, if its residues can form solids, and its carbon graphite, with no barrier": [0, 0.024, 0, 0, 0, 0, 0], "still_changing_in_the_last_cycle": "225 °C", "earlier_cycles_that_did_grow_where_the_last_doesn't,_if_ten_or_more": {"200 °C": 11}, "C left in broken ligands by its first dose": [8.5, 6.3, 13, 19, 19, 19, 19], "at_200_°C_where_the_cycles_give_no_growth": {"left_on_each_nm2": {"O*": 11, "CCHCHC*": 4.4}}}, "r²SCAN+rVV10": {"outcomes": {"50 to 225 °C": "no growth of Ir, with solid C favoured", "250 to 375 °C": "self-limited growth", "400 to 500 °C": "no growth of Ir", "525 to 650 °C": "etching"}, "°C": [100, 150, 200, 250, 300, 350, 400], "Ir in a cycle": [0, 0, 0, 3.5, 5.4, 2.8, 0.018], "Ir from the precursor alone, with no sink for its carbon": [0, 0.024, 0, 0, 0, 0, 0], "Ir from the precursor alone, if its residues can form solids, and its carbon graphite, with no barrier": [0, 0.024, 0, 0, 0, 0, 0], "earlier_cycles_that_did_grow_where_the_last_doesn't,_if_ten_or_more": {"225 °C": 39}, "C left in broken ligands by its first dose": [5.2, 5.3, 6.8, 19, 19, 19, 19], "at_225_°C_where_the_cycles_give_no_growth": {"left_on_each_nm2": {"O*": 12, "CCHCHC*": 4.4}, "most_limiting_step": "The face is still slowly filling with C and O, of which the doses remove less than they bring."}}, "optB88-vdW": {"outcomes": {"50 to 225 °C": "no growth of Ir, with solid C favoured", "250 to 275 °C": "no growth of Ir", "300 °C": "no growth of Ir, with solid C favoured", "325 to 350 °C": "no growth of Ir", "375 to 650 °C": "etching"}, "°C": [100, 150, 200, 250, 300, 350, 400], "Ir in a cycle": [0, 0, 0, 0.047, -0.013, -0.13, -2.0], "Ir from the precursor alone, with no sink for its carbon": [0, 0.019, 0, 0, 0, 0, 0], "Ir from the precursor alone, if its residues can form solids, and its carbon graphite, with no barrier": [0, 0.019, 0, 0, 0, 0, 0], "C left in broken ligands by its first dose": [2.9, 2.2, 2.5, 17, 19, 19, 19], "at_350_°C_where_the_cycles_give_no_growth": {"left_on_each_nm2": {"CCHCHC*": 4.3, "O*": 1.1}}}, "RPBE": {"outcomes": {"50 to 300 °C": "etching, with solid C favoured", "325 to 650 °C": "etching"}, "°C": [100, 150, 200, 250, 300, 350, 400], "Ir in a cycle": [-40, -280, -1300, -4600, -12000, -26000, -49000], "Ir from the precursor alone, with no sink for its carbon": [0, 0, 0, 0, 0.0099, 0.014, 0], "Ir from the precursor alone, if its residues can form solids, and its carbon graphite, with no barrier": [0, 0, 0, 0, 0.01, 0.017, 2.1], "C left in broken ligands by its first dose": [0, 0, 0, 0.023, 0.49, 5.5, 13]}, "rev-vdW-DF2, if every adsorbate crowds every other": {"50 to 125 °C": "no growth of Ir, with solid IrO2 favoured", "150 to 325 °C": "no growth of Ir, with solid C favoured", "350 to 525 °C": "etching, with solid C favoured", "550 to 650 °C": "etching"}}, "one_simulated_cycle": {"about": "Cycle 39 of rev-vdW-DF2's simulation at 275 °C, on each nm². Only the largest amounts are given.", "doses": [{"dose": "IrCp(CO)2", "gases_given_off_less_taken_up": {"CO(g)": 9.9, "IrCp(CO)2(g)": -3.7, "H2(g)": 2.4, "CpH(g)": 0.75, "C2H2(g)": 0.29}, "left_after_its_purge": {"CCHCHCHC*": 2.9, "CCHCHC*": 1.0, "CCO*": 0.1}}, {"dose": "O2", "gases_given_off_less_taken_up": {"O2(g)": -22, "CO2(g)": 15, "H2O(g)": 4.1, "C2H2(g)": 0.53, "CO(g)": 0.15, "H2(g)": 0.083}, "left_after_its_purge": {"O*": 9.6, "CCHCHC*": 0.69}}, {"dose": "CH3OH", "gases_given_off_less_taken_up": {"H2(g)": 210, "CH3OH(g)": -110, "CO(g)": 93, "HCHO(g)": 9.9, "CO2(g)": 6.7, "H2O(g)": 4.8}, "left_after_its_purge": {"CO*": 2.7, "CCHCHC*": 0.98, "C*": 0.61, "CH*": 0.25}}]}, "simulated_window_up_to_400_°C": {"rev-vdW-DF2": "225 to 325 °C", "r²SCAN+rVV10": "250 to 375 °C", "optB88-vdW": "none", "RPBE": "none", "agreement": "The functionals disagree on whether there is one.", "rev-vdW-DF2, if every adsorbate crowds every other": "none", "rev-vdW-DF2, if the steps whose tops weren't found have no barrier": "225 to 325 °C", "what the precursor's own deposition leaves of each window if its carbon can also become graphite with no barrier": {"rev-vdW-DF2": "225 to 325 °C", "r²SCAN+rVV10": "250 to 375 °C"}, "caveat": "Within rev-vdW-DF2's window, a long dose of the precursor by itself favours solid C. It might go on decomposing on that solid, which the model can't show, so a real window may end far lower.", "solids_within_a_cycle": "At 275 °C rev-vdW-DF2 favours solid C after IrCp(CO)2, by 1.47 eV an atom; and IrO2 after O2, by 0.43 eV an atom; and C after CH3OH, by 0.64 eV an atom. The model keeps such atoms on top, for another dose to remove, so a real film may be less pure, or that solid."}}